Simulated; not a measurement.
{"reaction": "TaEtCl4 → TaEtCl3 + Cl", "what": "Loss of Cl from tetrachloro(ethyl)tantalum as a radical, in the gas", "ligands": {"Et": "ethyl"}, "about": "Each species is calculated as one uncharged molecule in vacuum, in its lowest form found, whatever its form in a real solid, liquid or vapour. Molecules are chosen to fill series, and some have never been made.", "series": ["Loss of Cl from TaCl4Z as a radical, in the gas"], "method": {"program": "The DFT code, in Gaussian basis sets, with all electrons and scalar relativity (X2C).", "structures": "Shapes, conformers and spins were searched with the learned potential OrbMol-v2. The lowest few of each spin were then relaxed in PBE0-D3(BJ), which also gave the harmonic vibrations. That used x2c-TZVPPall on C and H, and the energies' basis on other atoms.", "energies": "Single points on those structures, each with a search for lower electronic states, in x2c-TZVPPall (quadruple zeta from K on) with added diffuse functions, and with no counterpoise correction. Open shells are unrestricted, and so is a singlet where that lowers it. Each species has the spin that is lowest in ωB97M-V, which is the main method. ωB97M(2) is a double hybrid. Its second-order term can fail badly for a partly filled d shell, above all in the first row.", "CCSD(T)": "On restricted Hartree–Fock orbitals, in x2c-TZVPPall, plus MP2's change on going to x2c-QZVPPall with added diffuse functions. Hf to Hg instead have cc-pwCVTZ-PP and cc-pwCVQZ-PP, with core potentials. The valence is correlated, with any shells just under it, and the rest is frozen. It isn't extrapolated to a complete basis.", "thermal_terms": "An ideal gas at 1 bar, of rigid rotors with PBE0-D3(BJ)'s unscaled harmonic vibrations. The entropy of modes under about 100 cm⁻¹ is damped by Grimme's formula. Only one conformer counts, so entropies and free energies of floppy molecules are rough. All the methods share these terms, and the spin–orbit shift.", "charges_and_bond_orders": "Intrinsic charges and spin populations come from the DFT code's own form of intrinsic atomic orbitals, and bond orders are Wiberg–Mayer indices in similar orbitals.", "spin_orbit_coupling": "Its shift is that of self-consistent two-component PBE0, in a triple-zeta basis with spin–orbit core potentials on heavy atoms. A light degenerate radical has its first-order lowering instead, and a free F, Cl or Br atom has its hydride's shift plus that lowering (an atom's from the DFT code's built-in PBE atom)."}, "check_against_measurements": "On 30 measured transition metals' bond enthalpies (nearly all to F, Cl or methyl, and none of them to Zr or Hf), ωB97M-V is off by a mean of 18 kJ/mol (4.8%), and passes the marks that were set beforehand. Its changes between like molecules are 23% off, and 47 of the 49 clear ones have the right sign. The other methods' mean errors are PBE0-D3(BJ) 3.7%, r²SCAN-D4 6.2%, ωB97M(2) 5.3%, CCSD(T) 3.8% on 25. CCSD(T)'s leaves out 1 case with a free Cu atom or opposed spins, withheld by a rule made after this check showed that such values can be far off.", "check_of_the_search": "Of 139 random reactions that were searched again, with 2.5 times the effort and other random starts, 0 of 263 species and 2 of 32 saddles came out over 4 kJ/mol lower. The largest fall in a barrier was 41 kJ/mol (13%). The reaction enthalpies moved by a mean of 0.1 kJ/mol (0.04%). That leaves out 1 whose repeat hadn't ended.", "products_less_reactants": {"enthalpy_at_298_K_kJ_per_mol": {"ωB97M-V": 367.3, "PBE0-D3(BJ)": 374.6, "r²SCAN-D4": 385.3, "ωB97M(2)": 377.1, "CCSD(T)": 372.6}, "agreement": "The 5 values agree on its sign. They span 18 kJ/mol, or 5% of ωB97M-V's.", "its_parts_kJ_per_mol": {"ωB97M-V electronic energy": 377.4, "spin–orbit shift": -5.5, "PBE0-D3(BJ) zero-point energy": -7.6, "heating to 298 K": 3.0}, "PBE0-D3(BJ)_entropy_at_298_K_J_per_mol_K": 148, "ωB97M-V_Gibbs_energy_at_1_bar_kJ_per_mol": {"298 K": 323, "500 K": 293, "700 K": 264}, "D3(BJ)_dispersion's_part_of_PBE0's_value_kJ_per_mol": 11.6}, "the_broken_bond_in_PBE0-D3(BJ)": {"ligand": "Cl", "distances_Å": {"Ta–Cl": 2.313}, "bond_order": 0.94, "relaxed_force_constant_N_per_m": 222, "ligand's_intrinsic_charge_e": -0.32, "ligand's_Bader_charge_e": -0.56, "electronic_energy_to_part_the_unrelaxed_fragments_kJ_per_mol": 465, "their_relaxation_afterwards_kJ_per_mol": {"the rest": -80, "the ligand": 0}}, "ceilings_on_the_rate": {"method": "A rough ceiling, as no path was searched: the equilibrium constant, times the rate at which the two products would rejoin if every collision of hard spheres 5 Å across did so, and at most kT/h. A barrier to rejoining, a change of spin or the need to line up makes the real rate lower, perhaps by powers of ten. It's the forward rate alone, in the high-pressure limit, so a small molecule at a reactor's pressure can be far slower, and a surface far faster. The rates aren't checked against measurements, and an error of 10 kJ/mol changes one 8-fold at 300 °C. The methods share their entropies, whose error can be tenfold too, and isn't in the spread.", "200 °C": {"log10_of_the_rate_per_s": {"ωB97M-V": -23.0, "PBE0-D3(BJ)": -23.8, "r²SCAN-D4": -25.0, "ωB97M(2)": -24.1, "CCSD(T)": -23.6}, "spread_across_methods_in_powers_of_ten": 2.0, "in_ωB97M-V": {"set_by": "the products' parting", "ΔH_kJ_per_mol": 368, "log10_of_the_prefactor_of_exp(−ΔH/RT)_per_s": 17.6}}, "300 °C": {"log10_of_the_rate_per_s": {"ωB97M-V": -16.0, "PBE0-D3(BJ)": -16.6, "r²SCAN-D4": -17.6, "ωB97M(2)": -16.8, "CCSD(T)": -16.4}, "spread_across_methods_in_powers_of_ten": 1.6, "in_ωB97M-V": {"set_by": "the products' parting", "ΔH_kJ_per_mol": 368, "log10_of_the_prefactor_of_exp(−ΔH/RT)_per_s": 17.5}}, "400 °C": {"log10_of_the_rate_per_s": {"ωB97M-V": -11.0, "PBE0-D3(BJ)": -11.6, "r²SCAN-D4": -12.4, "ωB97M(2)": -11.8, "CCSD(T)": -11.4}, "spread_across_methods_in_powers_of_ten": 1.4, "in_ωB97M-V": {"set_by": "the products' parting", "ΔH_kJ_per_mol": 368, "log10_of_the_prefactor_of_exp(−ΔH/RT)_per_s": 17.5}}}, "species": [{"species": "TaEtCl4", "name": "tetrachloro(ethyl)tantalum", "formula": "C2H5Cl4Ta", "spin": "singlet", "starts_relaxed": {"by the learned potential": 24, "by DFT, until clearly higher": 2}, "in_PBE0-D3(BJ)": {"bonds_to_the_centre": [{"ligand": "Et", "count": 1, "distances_Å": {"Ta–C": 2.138}, "bond_order": 0.91, "relaxed_force_constant_N_per_m": 200, "ligand's_intrinsic_charge_e": -0.19}, {"ligand": "Cl", "count": 1, "distances_Å": {"Ta–Cl": 2.285}, "bond_order": 1.02, "relaxed_force_constant_N_per_m": 241, "ligand's_intrinsic_charge_e": -0.28}, {"ligand": "Cl", "count": 2, "distances_Å": {"Ta–Cl": 2.313}, "bond_order": 0.94, "relaxed_force_constant_N_per_m": 222, "ligand's_intrinsic_charge_e": -0.32}, {"ligand": "Cl", "count": 1, "distances_Å": {"Ta–Cl": 2.265}, "bond_order": 1.08, "relaxed_force_constant_N_per_m": 263, "ligand's_intrinsic_charge_e": -0.25}], "angles_degrees": {"C–Ta–Cl": [86, 116, 119], "Cl–Ta–Cl": [90, 93, 125, 171]}, "centre's_charge_e": {"intrinsic": 1.35, "Bader": 2.51}, "dipole_moment_D": 1.7, "highest_filled_level_eV": -8.38, "orbital_gap_eV": 5.21, "zero_point_energy_kJ_per_mol": 183.9, "entropy_at_298_K_J_per_mol_K": 447, "strongest_harmonic_infrared_bands_[cm⁻¹,km/mol]": [[365, 162], [397, 28], [409, 92], [525, 27], [3041, 16]], "atoms_Å": "Ta 0.000 0.000 0.000; C 1.665 -1.130 2.219; C 0.189 -0.819 1.966; H 1.795 -1.552 3.219; H 2.055 -1.859 1.506; H 2.285 -0.233 2.162; H -0.188 -0.096 2.690; H -0.418 -1.724 2.034; Cl 1.876 0.252 -1.279; Cl -0.218 -2.189 -0.716; Cl 0.378 2.054 0.995; Cl -2.101 0.554 -0.640"}}, {"species": "TaEtCl3", "name": "trichloro(ethyl)tantalum", "formula": "C2H5Cl3Ta", "spin": "doublet", "⟨S²⟩_in_ωB97M-V": 0.753, "starts_relaxed": {"by the learned potential": 16, "by DFT, until clearly higher": 1}, "in_PBE0-D3(BJ)": {"bonds_to_the_centre": [{"ligand": "Et", "count": 1, "distances_Å": {"Ta–C": 2.115}, "bond_order": 0.95, "relaxed_force_constant_N_per_m": 232, "ligand's_intrinsic_charge_e": -0.24}, {"ligand": "Cl", "count": 3, "distances_Å": {"Ta–Cl": 2.275}, "bond_order": 1.03, "relaxed_force_constant_N_per_m": 260, "ligand's_intrinsic_charge_e": -0.31}], "angles_degrees": {"C–Ta–Cl": [98, 116], "Cl–Ta–Cl": [108, 129]}, "centre's_charge_e": {"intrinsic": 1.18, "Bader": 2.14}, "centre's_intrinsic_spin_population": 0.95, "dipole_moment_D": 1.56, "highest_filled_level_eV": -5.41, "orbital_gap_eV": 2.81, "zero_point_energy_kJ_per_mol": 176.3, "entropy_at_298_K_J_per_mol_K": 431, "strongest_harmonic_infrared_bands_[cm⁻¹,km/mol]": [[386, 105], [396, 74], [493, 22], [508, 32], [3038, 28]], "atoms_Å": "Ta 0.000 0.000 0.000; C 0.864 -0.338 -2.966; C 0.393 -1.126 -1.746; H 0.119 0.395 -3.281; H 1.051 -0.998 -3.818; H 1.793 0.199 -2.762; H -0.528 -1.684 -1.964; H 1.134 -1.881 -1.450; Cl -1.770 1.199 -0.780; Cl -0.709 -1.176 1.819; Cl 2.126 0.693 0.417"}}, {"species": "Cl", "name": "chlorine atom", "formula": "Cl", "smiles": "[Cl]", "spin": "doublet", "⟨S²⟩_in_ωB97M-V": 0.752}], "run_times": ["search over shapes, conformers and spins, with the learned potential OrbMol-v2, 2 runs (11 to 12 atoms): 26 to 47 s each on 4 vCPUs (AMD EPYC).", "PBE0-D3(BJ) relaxations and vibrations, in the DFT code, 2 runs (11 to 12 atoms): 381 to 473 s each on 8 vCPUs (AMD EPYC).", "single points in four functionals, with PBE0's charges and bond orders, in the DFT code, 2 runs (11 to 12 atoms): 165 to 367 s each on 8 vCPUs (AMD EPYC).", "PBE0-D3(BJ) relaxations and vibrations, in the DFT code (1 atoms): 5 s on 4 vCPUs (Intel Xeon).", "single points in four functionals, with PBE0's charges and bond orders, in the DFT code (1 atoms): 7 s on 4 vCPUs (Intel Xeon).", "PBE0 single points without and with spin–orbit coupling, in the DFT code (12 atoms): 15 s on 8 vCPUs (AMD EPYC).", "CCSD(T) in a triple-zeta basis, and MP2 in a quadruple-zeta one, in the DFT code, 2 runs (11 to 12 atoms): 234 to 1,648 s each on 16 vCPUs (AMD EPYC).", "PBE0 single points without and with spin–orbit coupling, in the DFT code, 2 runs (2 to 11 atoms): 3 to 135 s each on 4 vCPUs (AMD EPYC).", "CCSD(T) in a triple-zeta basis, and MP2 in a quadruple-zeta one, in the DFT code (1 atoms): 4 s on 4 vCPUs (AMD EPYC).", "PBE0-D3(BJ) single points of the two unrelaxed fragments, in the DFT code (11 atoms): 43 s on 4 vCPUs (AMD EPYC)."]}